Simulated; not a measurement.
{"formula": "Cs2Co2PtSe4", "space_group": "Fmmm", "property": "magnetic ordering temperature, exchange couplings and magnons", "method": {"name": "r²SCAN linear response, with a classical Monte Carlo", "program": "The DFT code and UppASD 6.0.2"}, "notes": ["These values belong to the calculated collinear order, which may well not be the real one, and another order would have others.", "The spins are turned slightly, with all the electrons free to relax, and the energy is mapped on E = −Σ J e·e over pairs of unit vectors, so a positive J favours parallel spins.", "The Curie–Weiss temperature is much rougher than an ordering temperature, and can have the wrong sign where couplings compete.", "A coupling's neighbours are the number of such pairs that an atom of its first site has, on average.", "With the same couplings, quantum spins S would have mean-field and Curie–Weiss temperatures (S + 1)/S times as large as these classical ones.", "The values leave out spin–orbit coupling.", "The remaining notes are on the crystal's structure and ground state.", "r²SCAN's large moments can open a gap in a chalcogenide or pnictide of Fe, Co or Ni that is really a metal, as FeSe is, though a real gap may also be over twice as wide.", "r²SCAN+rVV10 can choose the wrong magnetic order, or give one to a crystal that really has none."], "caution": "Some of these results are doubtful; see the notes after them.", "values": {"neel_temperature_K": 29, "mean_field_temperature_K": 135, "curie_weiss_temperature_K": -129, "model_keeps_the_order": true, "magnon_bandwidth_meV": null, "mean_spins_with_what_they_induce_μB": {"Co": 1.15}, "chief_couplings": [{"pair": "Co–Co", "distance_Å": 3.1, "neighbours": 2, "spins": "opposed", "J_meV": -17.1}, {"pair": "Co–Co", "distance_Å": 6.21, "neighbours": 2, "spins": "parallel", "J_meV": -0.39}, {"pair": "Co–Co", "distance_Å": 6.23, "neighbours": 2, "spins": "parallel", "J_meV": 0.7}, {"pair": "Co–Co", "distance_Å": 6.23, "neighbours": 2, "spins": "parallel", "J_meV": 0.1}, {"pair": "Co–Co", "distance_Å": 7.83, "neighbours": 4, "spins": "parallel", "J_meV": -0.05}]}, "structure": {"cell": {"a": 6.207, "b": 10.809, "c": 14.385}, "sites": [["Cs", "8i", 0, 0, 0.3403], ["Co", "8e", 0.25, 0.25, 0], ["Pt", "4a", 0, 0, 0], ["Se", "16m", 0, 0.1745, 0.1105]], "relaxed_in": "r²SCAN+rVV10", "starting_structure": "a calculated one, made by putting other elements into a structure from the Materials Project or the Crystallography Open Database and relaxing it with the learned potential PET-OMat"}, "ground_state": {"method": "r²SCAN+rVV10", "program": "dft", "energy_above_hull_meV_per_atom": 58, "magnetic_order": "antiferromagnetic"}, "notes_on_the_results": {"notes": ["In this calculation it is an insulator.", "All of one atom's couplings add up to: Co +34.7 meV. In such a sum each counts as positive where it favours this order. The model fades them out between 7 and 14 Å, and each sum is of the faded ones, though the chief couplings are given whole. In the model, parallel spins lie 34 meV per spin above this order, with the structure held.", "Cooled in UppASD, the model ends in another collinear order, 0.08 meV per spin below this order. That gain is only 0.5% of the cooled state's energy. In that state the Co–Co pairs at 7.19 Å that are opposed in this order have a mean cosine of +1.00, and the Co–Co pairs at 7.83 Å that are parallel in this order have a mean cosine of −1.00. It differs only in how its layers are stacked, so it counts as the same.", "In one direction its order has next to no stiffness, since its layers or chains are hardly coupled or since couplings cancel, and a lone layer or chain of such spins never quite orders. So the Monte Carlo's figure is only an estimate: the temperature at which the order spreads across the finite sample that was simulated, or across one of its layers. Whether and where the real crystal orders would depend on its anisotropy and on quantum fluctuations, which are left out.", "Since this order isn't stable in the model, it has no magnons.", "The response is on a k-mesh of 162 points, with a smearing of 0.05 eV."]}, "run_times": {"this_property": ["r²SCAN single point (9 atoms, 75 k-points, spin-polarised, light settings): 23 s on 4 vCPUs (Intel Xeon).", "r²SCAN single point with exchange couplings (9 atoms, 162 k-points, spin-polarised): 1.9 min on 16 vCPUs (Intel Xeon).", "UppASD, classical Heisenberg Monte Carlo temperature scan with the model's ground state (2 spins and 90 couplings per cell, supercells of some thousands of spins): 2.5 min on 2 vCPUs (AMD EPYC).", "UppASD, classical Heisenberg Monte Carlo temperature scan with the model's ground state, repeated with runs 16 times as long (2 spins and 90 couplings per cell, supercells of some thousands of spins): 8.6 min on 4 vCPUs (Intel Xeon).", "Together these used 71 vCPU-minutes."]}}